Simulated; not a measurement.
{"formula": "BaLu2O4", "space_group": "Pnma", "property": "Bader charges", "method": {"name": "r²SCAN, with Bader's analysis of the density", "program": "our DFT code", "known_error": "In our tests on over 100 crystals, our DFT code's and VASP's mean charges of an element differed by 0.01 e in the median, and by about 0.3 e at most, in perchlorates, where our DFT code's match a calculation with all the electrons."}, "notes": ["A Bader charge is not an oxidation state: in a salt it's usually smaller, and in an alloy it also counts how the atoms share the space.", "Our own script averages the atoms' charges, and gives any maximum of the density on a bond between two like atoms of a non-metal or metalloid to those atoms.", "The remaining notes are on the crystal's structure and ground state.", "The gap in r²SCAN is typically 20 to 30% too narrow, by our tests."], "caution": "The crystal's structure or ground state is in some doubt; see the notes after the results.", "values": {"mean_charges_e": {"Ba": 1.51, "Lu": 2.16, "O": -1.46}, "mean_basin_volumes_Å3": {"Ba": 21.7, "Lu": 12.0, "O": 14.5}}, "structure": {"cell": {"a": 10.3, "b": 3.379, "c": 11.931}, "sites": [["Ba", "4c", 0.2464, 0.25, 0.1499], ["Lu", "4c", 0.0724, 0.25, 0.3897], ["Lu", "4c", 0.0781, 0.25, 0.8922], ["O", "4c", 0.07, 0.25, 0.5738], ["O", "4c", 0.2907, 0.25, 0.8461], ["O", "4c", 0.3865, 0.25, 0.5179], ["O", "4c", 0.4805, 0.25, 0.2825]], "relaxed_in": "r²SCAN", "starting_structure": "a calculated one from the Materials Project"}, "ground_state": {"method": "r²SCAN", "program": "our DFT code", "energy_above_hull_meV_per_atom": 0, "magnetic_order": "none"}, "notes_on_the_results": {"notes": ["The remaining notes are on the crystal's structure and ground state.", "Learned potentials relaxed some other structures of this formula and put them higher, and DFT didn't calculate them, so one may still be lower."]}, "run_times": {"this_property": ["Our DFT code, r²SCAN single point with Bader charges (28 atoms, 96 k-points): 23 s on 16 vCPUs (Intel Xeon)."]}}